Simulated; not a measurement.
{"formula": "Zn4InGaO7", "space_group": "P6_3/mmc", "property": "barrier to an ion's migration", "of": {"ion": "Zn", "charge": 2, "mechanism": "interstitial", "path": "the easiest"}, "method": {"name": "HSE06 in a supercell, on paths from nudged elastic bands in the learned potential PET-MAD", "program": "The DFT code, with UPET 0.3.1 and ASE 3.30 for the paths", "known_error": "In our tests on 21 barriers of charged defects in insulators, nearly all of them vacancies, HSE06 missed the measured one by 0.16 eV on average and was too low in 17, where r²SCAN missed by 0.13 eV."}, "notes": ["The barrier is the least energy, above the lowest form of one isolated interstitial, at which the hops that were found join into an endless path. The energy to make the interstitial, its binding to other defects, and zero-point motion are left out.", "The supercell has 182 atoms and repeats every 8.7 Å, with the crystal's lattice held. The interstitial is made by adding Zn²⁺, against a uniform background charge, so no polaron goes with it. The lattice is r²SCAN's, and HSE06's own could give another barrier. The potential has no notion of charge, so its own energies may be those of another charge.", "The potential's own figures, the hops' lengths and the size corrections come from structures that the learned potential PET-MAD relaxed and DFT didn't. The potential was trained on r²SCAN, and has no notion of charge.", "Each energy has its own size correction, for the strain between the defect and its periodic copies, which the potential finds in a cell of 364 atoms. The nearest copies lie hardly farther off in the larger cell, so it shows only part of the strain.", "HSE06 samples the supercell's whole zone with one special k-point.", "The search follows a limited number of forms and hops, and can miss a lower path.", "Fixed settings of the search for hops, unless a run says otherwise: BFGS relaxes the defect's forms to 0.015 eV/Å or for 150 steps, whichever comes first. Each hop is first relaxed halfway along, in up to 5 of the roomiest ways past the atoms in between. Only hops that may bear on a barrier, and a few more, get a band, by one of those ways. Another way gets one only if its middle lies below that band's top, so a lower way can be missed. A band starts with 5 to 9 images between its ends, and has springs of 1 eV/Å² and the improved tangent. FIRE moves it to 0.3 eV/Å or for 25 steps, and then, with its top image climbing and looser limits for the others, to 0.04 eV/Å or for 80 steps. A band that passes a resting place is split there. A top image that hasn't settled is then moved on its own, by BFGS. A hop is given up if its ends relax to other places, if over 0.12 eV/Å is left on its top image, or if an atom jumps over 2.2 Å between images. In a larger cell BFGS relaxes each form and saddle to 0.01 eV/Å or for 110 steps, with a saddle kept from moving along its band. Any band still running 120 minutes into the search is stopped, and so is any relaxation at 180 minutes.", "Fixed settings of DFT's correction of a hop: it takes up to 10 quasi-Newton steps, which start from the potential's force constants and move no atom over 0.2 Å. They end once the next is predicted to change the energy by under 0.02 eV, or 0.06 after the last that is allowed, and that change is added. A saddle whose first forces reach 0.15 eV/Å (rms) is also tested by a step off it, if any step is left. HSE06 takes its own such steps after the semilocal functional's, from that one's geometry and force constants wherever it has settled the cell.", "The remaining notes are on the crystal's structure and ground state.", "The gap of an oxide of Zn, Cd, In or tetravalent Sn in r²SCAN is often half the real one."], "structure": {"cell": {"a": 3.279, "c": 32.833}, "sites": [["Zn", "4e", 0, 0, 0.1713], ["Zn", "4f", "1/3", "2/3", 0.0928], ["In", "2a", 0, 0, 0], ["Ga", "2c", "1/3", "2/3", 0.25], ["O", "2b", 0, 0, 0.25], ["O", "4e", 0, 0, 0.1114], ["O", "4f", "1/3", "2/3", 0.0331], ["O", "4f", "1/3", "2/3", 0.19]], "relaxed_in": "r²SCAN", "starting_structure": "a calculated one from the Materials Project"}, "values": {"barrier_eV": 0.91, "path_crosses_the_crystal": "in the ab plane", "hops_calculated_in_DFT": [{"between": "form A and form B", "length_Å": 1.98, "saddle_above_the_lowest_form_eV": 0.91}], "neighbours_of_the_moving_ion": {"at_the_limiting_saddle": "3 O at 1.86 to 1.98 Å, 1 more O at 2.67 Å and 3 In at 2.74 to 3.09 Å", "nearest_other_atom_there": "Zn at 2.46 Å", "nearest_O_there_had_they_not_moved": "1.81 to 2.12 Å"}, "size_correction_in_the_barrier_eV": 0.0, "by_the_learned_potential_alone": {"barrier_eV": 0.84, "energies_along_the_limiting_hop_without_size_correction_eV": [0.0, 0.2, 0.63, 0.83, 0.74, 0.51, 0.4], "limiting_hop_bows_by_Å": 0.1}}, "ground_state": {"method": "r²SCAN", "program": "dft", "energy_above_hull_meV_per_atom": 13, "magnetic_order": "none"}, "notes_on_the_results": {"notes": ["As the potential relaxes it, without DFT, the interstitial can rest in several forms. Form A is at (0.00, 0.00, 0.04), with 4 O at 1.94 to 2.06 Å and 1 In at 2.70 Å (1 atom of In has moved 1.2 Å). Form B, which is 0.41 eV higher, is at (0.67, 0.33, 0.06), with 6 O at 2.02 to 2.35 Å and 3 In at 2.97 Å.", "For comparison, r²SCAN by the DFT code puts the limiting saddle 0.86 eV above the same form of the interstitial, with the same correction for the cell's size, where HSE06 has 0.91.", "On the interstitial as r²SCAN had relaxed it, HSE06 found forces of 0.08 eV/Å (rms), and took 1 step, which moved atoms by up to 0.02 Å. On the saddle as r²SCAN had relaxed it, HSE06 found forces of 0.08 eV/Å (rms), and took 1 step, which moved atoms by up to 0.04 Å.", "In the supercell the potential has 0.83 eV for the saddle that limits its own easiest path, and on the same structures, with no atom moved, a second potential, PET-OMat, has 0.76 eV."]}, "run_times": {"this_property": ["HSE06 single point (26 atoms, 16 k-points): 11 s on 16 vCPUs (AMD EPYC).", "HSE06 single point, 4 runs (183 atoms, 1 k-point, charged cell): 2.9 to 6.3 min each on 32 vCPUs, summing to 18 min.", "r²SCAN single point (26 atoms, 16 k-points): 10 s on 4 vCPUs (AMD EPYC).", "r²SCAN single point, 7 runs (183 atoms, 1 k-point, charged cell): 30 to 58 s each on 16 vCPUs (AMD EPYC), summing to 4.4 min.", "The learned potential PET-MAD, relaxations and nudged elastic bands for an interstitial's hops, then single points of the smaller cell in PET-OMat (183 atoms, at least 1 path, minima and saddles relaxed again with 365 atoms): 13 min on 16 vCPUs (AMD EPYC).", "The learned potential PET-MAD, finite-difference Hessian to precondition DFT's steps, 2 runs (183 atoms): 7.4 to 7.7 min each on 4 vCPUs (AMD EPYC).", "Together these used 15 vCPU-hours."]}}